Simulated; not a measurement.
{"formula": "Zr2Ir4P3", "space_group": "P-62m", "property": "electric field gradients and quadrupole couplings", "method": {"name": "r²SCAN", "program": "dft", "known_error": "These runs use's own PAW data, which differ from the ground state's."}, "notes": ["The gradients are for atoms at rest. Vzz is the tensor's principal value of largest size. A coupling is the size of eQVzz/h, for the isotope's tabulated quadrupole moment Q (Stone, IAEA, INDC(NDS)-0833, 2021). A site's number counts its element's sites in the structure's order.", "Spin–orbit coupling is left out, which can move the gradients at and beside Ir. In our tests it moved some heavy elements' by next to nothing, and Bi's in Bi₂Se₃ by over half."], "caution": "Some of these results are doubtful; see the notes after them.", "structure": {"cell": {"a": 12.7, "c": 3.916}, "sites": [["Zr", "2c", "1/3", "2/3", 0], ["Zr", "3f", 0.4511, 0, 0], ["Zr", "3g", 0.824, 0, 0.5], ["Ir", "1a", 0, 0, 0], ["Ir", "3g", 0.2808, 0, 0.5], ["Ir", "6j", 0.1778, 0.365, 0], ["Ir", "6k", 0.141, 0.6456, 0.5], ["P", "3f", 0.1735, 0, 0], ["P", "3f", 0.6504, 0, 0], ["P", "6k", 0.1688, 0.4834, 0.5]], "relaxed_in": "r²SCAN", "starting_structure": "a guess, made by putting other elements into another crystal's structure, and relaxing or resizing it with learned potentials"}, "values": {"sites": {"Zr1": {"Vzz_1e21_V_per_m2": 0.49, "asymmetry": 0.0, "isotope": "91Zr", "quadrupole_coupling_size_MHz": 2.07, "highest_NQR_line_MHz": 0.622}, "Zr2": {"Vzz_1e21_V_per_m2": -8.83, "asymmetry": 0.3, "isotope": "91Zr", "quadrupole_coupling_size_MHz": 37.6, "highest_NQR_line_MHz": 11.1}, "Zr3": {"Vzz_1e21_V_per_m2": -2.25, "asymmetry": 0.03, "isotope": "91Zr", "quadrupole_coupling_size_MHz": 9.56, "highest_NQR_line_MHz": 2.87}, "Ir1": {"Vzz_1e21_V_per_m2": 7.26, "asymmetry": 0.0, "Vzz_axis": "along c", "isotope": "191Ir", "quadrupole_coupling_size_MHz": 143, "highest_NQR_line_MHz": 71.7}, "Ir2": {"Vzz_1e21_V_per_m2": -19.6, "asymmetry": 0.12, "Vzz_axis": "at right angles to c", "isotope": "191Ir", "quadrupole_coupling_size_MHz": 386, "highest_NQR_line_MHz": 194}, "Ir3": {"Vzz_1e21_V_per_m2": -16.1, "asymmetry": 0.17, "Vzz_axis": "at right angles to c", "isotope": "191Ir", "quadrupole_coupling_size_MHz": 318, "highest_NQR_line_MHz": 160}, "Ir4": {"Vzz_1e21_V_per_m2": -18.8, "asymmetry": 0.69, "Vzz_axis": "at right angles to c", "isotope": "191Ir", "quadrupole_coupling_size_MHz": 370, "highest_NQR_line_MHz": 199}, "P1": {"Vzz_1e21_V_per_m2": -3.88, "asymmetry": 0.15}, "P2": {"Vzz_1e21_V_per_m2": 6.92, "asymmetry": 0.82}, "P3": {"Vzz_1e21_V_per_m2": -3.31, "asymmetry": 0.5}}}, "ground_state": {"method": "r²SCAN", "program": "dft", "energy_above_hull_meV_per_atom": 0, "magnetic_order": "none"}, "notes_on_the_results": {"notes": ["By Löwdin's projections in the DFT code, Ir2's d orbitals hold 8.05 electrons, and dxy + dx²−y² − (dxz + dyz)/2 − dz² is −0.10, with z along the axis of Vzz; Ir3's d orbitals hold 8.07 electrons, and dxy + dx²−y² − (dxz + dyz)/2 − dz² is −0.06, with z along the axis of Vzz; Ir4's d orbitals hold 8.09 electrons, and dxy + dx²−y² − (dxz + dyz)/2 − dz² is +0.07, with z along the axis of Vzz. These counts move charge from anions to cations, so they compare only between sites with like neighbours, and to about 0.03 electron. A positive imbalance makes Vzz more positive, but uneven p orbitals, which aren't counted, often outweigh it.", "The gradient at Ir1, Ir2, Ir3 and Ir4 is less sure than the known error says.", "At Zr1, Zr2, Zr3, P1, P2 and P3, a coarser mesh of k-points may change the gradient by up to a quarter, or by 0.04 × 10²¹ V/m² where it is small.", "Where the asymmetry is near 1, Vzz's sign and axis say little."]}, "run_times": {"this_property": ["r²SCAN single point with electric field gradients (36 atoms, 208 k-points): 2.1 min on 4 vCPUs (Intel Xeon).", "r²SCAN single point with electric field gradients on a coarser k-mesh as a check (36 atoms, 176 k-points): 2.1 min on 4 vCPUs (Intel Xeon).", "r²SCAN single point (36 atoms, 208 k-points): 67 s on 16 vCPUs (Intel Xeon).", "Together these used 34 vCPU-minutes."]}}